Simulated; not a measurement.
{"formula": "SiP", "space_group": "Cmc2_1", "property": "relaxed structure and ground state", "method": {"name": "PBE0", "program": "dft", "in_general": "The crystal is relaxed with density functional theory in a plane-wave PAW code, using PBE0, a hybrid functional with a quarter of exact exchange, with spin. DFT starts from a learned potential's guess (PET-MAD or PET-OMat) where that lies near the starting structure, and from the starting structure too where the guess goes far. A few collinear magnetic orders are tried wherever a moment survives, and the relaxation keeps the starting symmetry unless such an order lowers it. All this is at 0 K, for perfectly ordered crystals, without zero-point energy, spin–orbit coupling, a Hubbard U or long-range dispersion forces. Here r²SCAN relaxes each crystal first and searches its magnetic orders. PBE0 then relaxes it again on a coarser k-mesh, and its energy is corrected to the usual mesh by the change that r²SCAN shows between the two. In HSE06, where we tested it, that leaves an error of about 2 meV per atom in an insulator, and up to 20 in a metal. Where both functionals give a crystal no moments and a gap of over 0.15 eV, and r²SCAN shows that the coarser mesh displaces its structure, that is corrected in the same way.", "caveats": ["Here k is in the reciprocal axes of the conventional cell. PBE0 is meant for wide gaps. In our tests, those that it put under 5 eV were 0.5 eV too wide on average, though ZnO's and AgCl's were a little too narrow."]}, "values": {"volume_Å3_per_atom": 23.26, "density_g_per_cm3": 2.11, "formation_energy_eV_per_atom": -0.191, "band_gap_eV": 3.07, "least_direct_gap_eV": 3.11, "magnetic_order": "none"}, "structure": {"cell": {"a": 3.515, "b": 20.459, "c": 15.525}, "sites": [["Si", "4a", 0, 0.06, 0], ["Si", "4a", 0, 0.1712, 0.0374], ["Si", "4a", 0, 0.2017, 0.601], ["Si", "4a", 0, 0.2047, 0.4505], ["Si", "4a", 0, 0.4328, 0.9364], ["Si", "4a", 0, 0.4358, 0.087], ["P", "4a", 0, 0.0003, 0.6242], ["P", "4a", 0, 0.1138, 0.3681], ["P", "4a", 0, 0.2315, 0.9132], ["P", "4a", 0, 0.3102, 0.6269], ["P", "4a", 0, 0.3449, 0.1693], ["P", "4a", 0, 0.4587, 0.4105]], "relaxed_in": "PBE0", "starting_structure": "a measured one from the Crystallography Open Database", "before_relaxation": {"space_group": "Cmc2_1", "cell": {"a": 3.526, "b": 20.563, "c": 13.666}, "sites": [["Si", "4a", 0, 0.06, 0], ["Si", "4a", 0, 0.1707, 0.0422], ["Si", "4a", 0, 0.2019, 0.6147], ["Si", "4a", 0, 0.2048, 0.443], ["Si", "4a", 0, 0.4326, 0.9279], ["Si", "4a", 0, 0.4358, 0.0994], ["P", "4a", 0, 0.0003, 0.6423], ["P", "4a", 0, 0.1138, 0.3497], ["P", "4a", 0, 0.231, 0.9001], ["P", "4a", 0, 0.3104, 0.6447], ["P", "4a", 0, 0.3445, 0.1928], ["P", "4a", 0, 0.4588, 0.3975]]}}, "measured": ["Measured at an unlisted temperature: a = 3.526 Å, b = 20.563 Å and c = 13.666 Å (Li et al., CrystEngComm, 2017; COD 7229436). The relaxed volume is 12.7% larger. In the measured cell, the relaxed fractional coordinates put every atom within 0.29 Å of its measured place."], "notes_on_the_results": {"notes": ["Relaxed SiP: space group Cmc2_1, 24 atoms in the primitive cell, 23.26 Å³ per atom, 2.11 g/cm³", "Neighbours: Si1, Si2, Si3, Si4, Si5 and Si6 have 3 P at 2.26 to 2.29 Å and 1 Si at 2.34 to 2.35 Å [SiP₃, with angles of 101, 102, 109 and 115°]. P1, P2, P3, P4, P5 and P6 have 3 Si at 2.26 to 2.29 Å.", "The strongest bonds, judged by their lengths, form layers, and the shortest contact between those is P–P at 4.41 Å.", "Formation energy: −0.191 eV per atom, from Si (space group Fd-3m) and black P (space group Cmce; measured enthalpies usually start from red P or else from white P, which lies higher).", "Magnetism: no moments.", "r²SCAN had relaxed the crystal to 21.84 Å³ per atom.", "Band gap (PBE0): 3.07 eV, indirect, from a point near k = (0.09, 0.22, 0) to the zone-boundary point k = (0, 1, 0). At their nearest, the two edges' k-points lie 0.29 Å⁻¹ apart. The least direct gap is 3.11 eV, at the zone-boundary point k = (0, 1, 0). On this structure r²SCAN's gap is 1.94 eV, from a point near k = (0.09, 0.22, 0) to a point near k = (0.35, 0.93, 0), and its least direct gap is 2.00 eV. Here k is in the reciprocal axes of the conventional cell. PBE0 is meant for wide gaps. In our tests, those that it put under 5 eV were 0.5 eV too wide on average, though ZnO's and AgCl's were a little too narrow."]}, "run_times": {"this_calculation": ["r²SCAN single point, 2 runs (24 atoms): 6 s (12 k-points) and 2.4 min (20 k-points, spin-polarised) on 4 vCPUs.", "r²SCAN single point (24 atoms, 96 k-points): 8 s on 16 vCPUs (AMD EPYC).", "r²SCAN relaxation, 2 runs (24 atoms): 27 s (20 k-points, 6 steps) and 29 s (135 k-points, 2 steps) on 16 vCPUs (AMD EPYC).", "PBE0 relaxation, 2 runs (24 atoms): 4.0 min (12 k-points, 4 steps) and 18 min (20 k-points, 7 steps) on 16 vCPUs.", "r²SCAN single point with band energies, 3 runs (24 atoms, 20 k-points): from 8 s (bands at 14 k-points) to 20 s (bands at 68 k-points) on 16 vCPUs (AMD EPYC), summing to 43 s.", "PBE0 single point with band energies (24 atoms, 20 k-points, bands at 4 k-points): 2.2 min on 32 vCPUs (Intel Xeon).", "Together these used 7.8 vCPU-hours."]}}